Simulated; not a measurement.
{"material": "amorphous SiO₂/largely crystalline HfO₂ with an oxide layer of 75% V and 25% Dy", "family": "dipole layers between amorphous silica and largely crystalline hafnia", "design": {"dopant": "V", "codopant": "Dy", "share": 25}, "added_cations_1e14_per_cm2": {"Dy": 1.81, "V": 5.44}, "method": "Learned potentials made this structure. NEP89 quenched the two films, and PET-MAD relaxed them, and then, with every mass set to 25 u, melted the middle of the stack at 5000 K, held it at 3200 K for 4.5 ps, cooled it to 1400 K in 9 ps and then to 100 K, and relaxed it. r²SCAN in our DFT code at 500 eV (PAW, Γ point, dipole correction) then relaxed it for up to 12 steps, towards 0.12 eV/Å. Atoms tagged 0 stayed where the potentials put them, and those tagged 2 moved as one body. The undoped stacks' and crystalline oxides' values were calculated beforehand in our DFT code, with the same PAW files. A threshold shift is the vacuum step of a blank, which is the same stack with a layer of HfO₂, less this stack's. The learned potential is poor for open 4f shells, so it melted Y in place of Dy, and only the DFT relaxation tells the two apart. There Dy is trivalent, with its 4f electrons held in the core, so their levels are left out of the gap.", "check_against_measurements": "This method missed its check: for six elements, differences between mean shifts were 0.32 V off, where 0.25 was allowed and predicting no change gives 0.44. That supports a large change's direction, and not its size. The other quantities are unchecked. Measured with Dy alone, in other stacks: about −0.25 V from a 1 nm cap, of which an unknown share reached the interface (Van Elshocht et al., Journal of Vacuum Science and Technology B 27, 209, 2009). No measured shift was compared for V.", "limits": "There is no silicon channel, gate metal or fixed charge, and the layer was put at the interface by hand. The potentials have no explicit long-range electrostatics. PET-MAD's energies favour large dipoles more than r²SCAN's do, so it probably exaggerates differences between layers. The slab's free faces can set its gap. The melt's height is fixed by an assumed volume for each oxide, which the added thickness mostly repeats.", "note": "This is one small glass. Its step scatters from glass to glass by 0.6 to 1.2 V, depending on the layer, so only the mean of many is a prediction. A state's shares are as our DFT code divides it among the atoms, and another division would give other shares.", "caution": "Some of these results are doubtful; see the notes after them.", "zero_of_the_shifts": "The blank only adds HfO₂ to HfO₂, which should shift nothing, yet its vacuum step lies 0.26 ± 0.05 V from that of the stack with no layer, for an unknown cause. So the zero of these shifts is unsure by about that much, and those from the blank were mostly more negative than the measured ones. This layer's mean shift is negative from the blank and positive from the stack with no layer, so the calculation doesn't show which way it moves a threshold.", "threshold_shift_of_all_cells_V": {"mean": -0.246, "standard_error": 0.07, "cells": 124, "mean_from_the_stack_with_no_layer": 0.017}, "r2SCAN": {"vacuum_step_hafnia_less_silica_eV": -0.527, "slab_gap_eV": 2.085, "highest_filled_state_shares": {"O": 0.94, "Si": 0.0, "Hf": 0.06, "V": 0.0, "Dy": 0.0}, "lowest_empty_state_shares": {"O": 0.24, "Si": 0.0, "Hf": 0.02, "V": 0.73, "Dy": 0.01}, "threshold_shift_V": -0.869, "largest_force_left_eV_per_angstrom": 0.098, "dopants": {"Dy": {"effective_coordination_number": 6.14, "oxygen_bond_angstrom": 2.3, "share_of_its_oxygens_on_Si": 0.23, "share_of_its_oxygens_on_Hf": 0.31}, "V": {"effective_coordination_number": 3.84, "oxygen_bond_angstrom": 1.728, "share_of_its_oxygens_on_Si": 0.04, "share_of_its_oxygens_on_Hf": 0.65}}, "Si_O_Si_bridges": 44, "oxygens_on_one_Si": 8, "O_O_bonds": 0}, "structure_from_the_learned_potentials": {"cell_angstrom": [10.5, 10.5, 30.0], "elements": "O O Si O Si O O O O O Si Si O O O O O O O Si O O Si O O O O O Si O O O O Si O Si O Si O O Si O O O Si O O O Si O Si Si Si Si Si O O O O O O O O O Si Si Si Si O Si O Si O O O Hf O O O O O O O Hf Hf O O O O O Hf Hf O O O O O O Hf Hf O O Hf O Hf O O Hf Hf O Hf Hf O O Hf O Hf O O Hf O O O O O O Hf O Hf O O Hf O O O Hf O Hf Hf O O Hf Hf O O O O O O O V O O O O O Dy O O O O V V O V O V Dy V O", "tags": "11101100100001111100010011001010101110101001101101000000001100000111111121221212111222211121221111211111122112211222122221212222112211121122211211111111111111111111111111", "positions_angstrom": [[1.978, 3.644, 12.253], [10.22, 4.704, 9.613], [2.305, 0.448, 9.556], [2.556, 7.418, 8.798], [2.309, 2.069, 11.966], [7.852, 1.427, 13.249], [2.048, 0.667, 7.971], [3.734, 3.728, 6.037], [1.572, 9.555, 9.936], [0.396, 8.59, 7.753], [4.088, 7.032, 8.448], [5.14, 9.681, 6.918], [4.251, 5.845, 7.36], [3.941, 2.143, 11.782], [5.366, 0.034, 12.137], [7.567, 3.914, 12.495], [0.138, 7.344, 9.967], [0.719, 5.706, 11.846], [7.866, 5.01, 7.648], [4.957, 4.532, 6.722], [5.914, 10.472, 8.12], [8.175, 0.046, 9.447], [1.022, 4.642, 8.611], [4.654, 8.32, 7.658], [8.789, 2.157, 10.935], [6.429, 8.886, 10.31], [7.579, 8.41, 7.949], [7.849, 2.363, 8.388], [0.196, 1.361, 19.664], [9.134, 9.117, 5.876], [6.134, 7.188, 18.236], [1.551, 3.405, 7.699], [7.064, 4.36, 9.978], [1.189, 8.236, 9.101], [5.358, 0.983, 15.088], [10.106, 5.984, 10.647], [4.644, 8.038, 11.974], [7.139, 3.821, 8.468], [3.402, 5.779, 11.875], [9.204, 5.132, 5.505], [2.121, 4.982, 11.36], [6.347, 9.361, 5.843], [3.873, 10.435, 6.245], [2.208, 4.848, 9.739], [5.931, 9.014, 11.856], [7.524, 7.031, 5.762], [6.077, 5.89, 11.913], [1.722, 1.638, 10.492], [2.306, 0.413, 6.387], [3.9, 0.355, 9.907], [7.704, 5.474, 6.1], [7.001, 9.549, 8.943], [0.225, 5.644, 5.893], [2.143, 3.384, 6.157], [7.676, 8.526, 6.323], [5.615, 3.677, 7.938], [6.231, 4.824, 5.693], [2.024, 1.841, 5.654], [4.839, 6.571, 9.771], [4.15, 5.239, 17.453], [0.423, 7.21, 5.437], [0.58, 5.734, 7.487], [1.295, 9.807, 5.722], [1.266, 4.502, 5.328], [0.193, 8.676, 6.162], [4.723, 6.55, 11.383], [7.338, 5.046, 11.4], [7.791, 1.568, 9.826], [8.634, 6.046, 11.265], [8.588, 2.635, 12.503], [6.23, 1.67, 10.348], [4.873, 1.095, 10.996], [9.209, 6.851, 22.837], [8.572, 7.89, 16.283], [7.459, 9.604, 24.611], [5.712, 8.315, 24.231], [9.341, 8.376, 18.799], [2.213, 4.331, 22.647], [4.518, 8.124, 20.386], [3.963, 1.921, 24.67], [6.19, 4.712, 18.952], [2.264, 0.292, 15.798], [6.397, 4.158, 16.419], [9.215, 3.072, 24.235], [0.461, 0.487, 23.136], [5.717, 4.323, 22.65], [0.465, 1.921, 24.664], [9.215, 5.551, 18.878], [1.785, 9.223, 19.02], [5.617, 1.277, 19.809], [9.21, 8.316, 24.229], [9.116, 9.357, 20.557], [3.956, 9.605, 24.605], [7.46, 7.163, 24.658], [4.543, 2.369, 17.667], [7.102, 2.031, 17.795], [4.147, 5.613, 21.018], [7.194, 8.197, 20.636], [7.461, 5.732, 23.131], [5.68, 0.577, 16.974], [7.596, 0.247, 21.018], [3.981, 10.33, 17.909], [5.814, 9.693, 20.426], [3.73, 0.028, 20.86], [2.49, 8.626, 20.708], [3.958, 7.165, 24.657], [3.961, 4.36, 24.603], [2.396, 4.781, 20.454], [2.27, 9.315, 17.128], [0.456, 9.606, 24.602], [3.959, 5.734, 23.131], [6.832, 0.108, 14.171], [7.507, 5.583, 21.058], [7.465, 1.919, 24.672], [3.962, 0.487, 23.143], [0.463, 4.362, 24.598], [8.952, 9.751, 17.225], [5.715, 9.574, 22.652], [2.212, 6.853, 22.833], [5.715, 3.069, 24.238], [2.214, 1.601, 22.849], [5.542, 9.081, 16.201], [5.711, 6.847, 22.841], [3.296, 3.119, 20.095], [2.208, 9.577, 22.647], [9.213, 4.326, 22.648], [2.214, 3.073, 24.233], [5.714, 1.598, 22.856], [3.459, 1.378, 19.274], [0.231, 0.349, 20.964], [9.212, 1.602, 22.851], [7.462, 0.484, 23.144], [0.395, 5.43, 20.942], [5.985, 6.589, 15.689], [0.997, 7.024, 17.344], [2.21, 8.317, 24.226], [1.724, 4.754, 18.375], [5.897, 6.49, 20.24], [0.46, 5.736, 23.125], [7.466, 4.36, 24.606], [9.205, 9.576, 22.65], [9.107, 4.35, 20.518], [0.237, 6.905, 19.318], [0.461, 7.166, 24.653], [9.668, 5.599, 15.947], [1.308, 2.912, 15.251], [2.122, 5.295, 15.686], [10.162, 0.799, 15.273], [2.254, 6.79, 19.774], [9.358, 0.617, 18.912], [7.29, 1.478, 19.37], [0.353, 7.272, 14.434], [6.959, 10.063, 18.556], [0.246, 9.149, 16.56], [7.833, 2.802, 20.25], [6.959, 8.896, 13.07], [7.752, 5.848, 17.144], [9.909, 3.162, 13.188], [0.297, 8.158, 20.922], [7.624, 0.054, 15.995], [10.459, 2.888, 20.087], [10.236, 7.3, 15.928], [1.163, 1.285, 14.866], [3.37, 7.589, 16.807], [2.429, 5.774, 17.196], [1.717, 1.136, 13.11], [5.34, 3.968, 17.659], [0.434, 4.636, 14.249], [5.213, 7.542, 16.75], [1.524, 1.283, 18.76]]}, "structure_after_r2SCAN": {"cell_angstrom": [10.5, 10.5, 30.0], "elements": "O O Si O Si O O O O O Si Si O O O O O O O Si O O Si O O O O O Si O O O O Si O Si O Si O O Si O O O Si O O O Si O Si Si Si Si Si O O O O O O O O O Si Si Si Si O Si O Si O O O Hf O O O O O O O Hf Hf O O O O O Hf Hf O O O O O O Hf Hf O O Hf O Hf O O Hf Hf O Hf Hf O O Hf O Hf O O Hf O O O O O O Hf O Hf O O Hf O O O Hf O Hf Hf O O Hf Hf O O O O O O O V O O O O O Dy O O O O V V O V O V Dy V O", "tags": "11101100100001111100010011001010101110101001101101000000001100000111111121221212111222211121221111211111122112211222122221212222112211121122211211111111111111111111111111", "positions_angstrom": [[2.077, 3.614, 12.21], [10.236, 4.686, 9.616], [2.339, 0.43, 9.552], [2.556, 7.418, 8.798], [2.382, 2.03, 11.965], [8.201, 1.265, 13.137], [2.048, 0.667, 7.971], [3.734, 3.728, 6.037], [1.586, 9.55, 9.936], [0.396, 8.59, 7.753], [4.088, 7.032, 8.448], [5.14, 9.681, 6.918], [4.251, 5.845, 7.36], [4.008, 2.077, 11.81], [5.444, -0.038, 12.126], [7.614, 3.791, 12.483], [0.146, 7.328, 9.97], [0.788, 5.664, 11.806], [7.866, 5.01, 7.648], [4.957, 4.532, 6.722], [5.914, 10.472, 8.12], [8.183, 0.032, 9.457], [1.022, 4.642, 8.611], [4.654, 8.32, 7.658], [8.89, 2.192, 10.859], [6.401, 8.84, 10.254], [7.579, 8.41, 7.949], [7.849, 2.363, 8.388], [0.853, 1.32, 19.468], [9.134, 9.117, 5.876], [6.67, 7.203, 18.023], [1.551, 3.405, 7.699], [7.086, 4.343, 9.981], [1.189, 8.236, 9.101], [5.846, 0.977, 15.029], [10.135, 5.961, 10.657], [4.712, 7.978, 12.005], [7.139, 3.821, 8.468], [3.448, 5.744, 11.864], [9.204, 5.132, 5.505], [2.183, 4.957, 11.313], [6.347, 9.361, 5.843], [3.873, 10.435, 6.245], [2.244, 4.835, 9.7], [5.993, 8.947, 11.821], [7.524, 7.031, 5.762], [6.109, 5.802, 11.919], [1.77, 1.614, 10.504], [2.306, 0.413, 6.387], [3.932, 0.326, 9.914], [7.704, 5.474, 6.1], [7.001, 9.549, 8.943], [0.225, 5.644, 5.893], [2.143, 3.384, 6.157], [7.676, 8.526, 6.323], [5.615, 3.677, 7.938], [6.231, 4.824, 5.693], [2.024, 1.841, 5.654], [4.845, 6.56, 9.769], [4.84, 5.233, 17.097], [0.423, 7.21, 5.437], [0.58, 5.734, 7.487], [1.295, 9.807, 5.722], [1.266, 4.502, 5.328], [0.193, 8.676, 6.162], [4.778, 6.501, 11.383], [7.385, 4.966, 11.428], [7.837, 1.568, 9.822], [8.676, 5.976, 11.305], [8.749, 2.606, 12.46], [6.282, 1.642, 10.373], [4.933, 1.035, 11.008], [9.853, 6.777, 22.622], [9.198, 7.853, 16.089], [8.104, 9.53, 24.396], [6.356, 8.241, 24.016], [10.061, 8.393, 18.565], [2.858, 4.257, 22.432], [5.148, 8.06, 20.223], [4.607, 1.847, 24.454], [6.831, 4.726, 18.684], [2.79, 0.359, 15.674], [7.087, 4.08, 16.2], [9.86, 2.998, 24.02], [1.105, 0.413, 22.922], [6.361, 4.249, 22.435], [1.109, 1.847, 24.449], [9.83, 5.538, 18.702], [2.387, 9.078, 18.782], [6.288, 1.153, 19.51], [9.854, 8.242, 24.014], [9.76, 9.306, 20.341], [4.601, 9.531, 24.39], [8.105, 7.09, 24.442], [5.197, 2.345, 17.51], [7.804, 1.95, 17.56], [4.79, 5.531, 20.791], [7.841, 8.134, 20.4], [8.105, 5.658, 22.916], [6.309, 0.509, 16.867], [8.237, 0.188, 20.803], [4.598, 10.257, 17.74], [6.463, 9.619, 20.219], [4.373, -0.033, 20.646], [3.119, 8.547, 20.504], [4.602, 7.092, 24.442], [4.605, 4.287, 24.388], [3.027, 4.707, 20.255], [2.944, 9.268, 16.945], [1.101, 9.533, 24.386], [4.604, 5.66, 22.916], [7.167, -0.053, 14.067], [8.132, 5.505, 20.843], [8.109, 1.845, 24.457], [4.606, 0.413, 22.928], [1.107, 4.288, 24.383], [9.617, 9.767, 16.958], [6.359, 9.5, 22.437], [2.856, 6.78, 22.618], [6.36, 2.996, 24.022], [2.858, 1.528, 22.634], [6.033, 9.028, 15.918], [6.355, 6.774, 22.626], [3.941, 3.019, 20.026], [2.853, 9.503, 22.432], [9.858, 4.252, 22.432], [2.858, 2.999, 24.018], [6.358, 1.524, 22.641], [4.122, 1.357, 19.109], [0.89, 0.297, 20.752], [9.856, 1.528, 22.636], [8.107, 0.41, 22.929], [1.032, 5.372, 20.731], [6.627, 6.543, 15.481], [1.559, 6.789, 17.152], [2.854, 8.244, 24.011], [2.51, 4.566, 18.152], [6.518, 6.424, 20.052], [1.104, 5.662, 22.91], [8.11, 4.286, 24.39], [9.849, 9.503, 22.436], [9.749, 4.306, 20.311], [0.864, 6.874, 19.124], [1.106, 7.092, 24.438], [10.191, 5.511, 15.836], [1.62, 2.842, 15.252], [2.681, 5.137, 15.456], [10.579, 0.712, 15.687], [2.88, 6.703, 19.563], [9.986, 0.606, 18.735], [8.005, 1.4, 19.127], [0.852, 7.068, 14.213], [7.668, 9.984, 18.322], [0.952, 8.95, 16.273], [8.492, 2.74, 20.005], [7.136, 8.775, 12.905], [8.345, 5.825, 16.978], [10.042, 3.212, 13.136], [0.94, 8.109, 20.741], [8.132, -0.124, 15.773], [11.131, 2.851, 19.88], [10.836, 7.238, 15.748], [1.51, 1.228, 14.949], [3.922, 7.509, 16.569], [3.042, 5.648, 16.948], [1.795, 1.111, 13.134], [5.979, 3.944, 17.401], [0.777, 4.589, 14.17], [5.789, 7.472, 16.515], [2.185, 1.19, 18.57]]}, "notes_on_the_results": {"known_limit": "Where our DFT code holds a lanthanide's 4f shell in the core, it uses pslibrary's PAW files with an added f projector. That projector was set by agreement with VASP, so a repeat in VASP isn't wholly independent. "}, "run_times": ["melt and quench of 2 cells with the learned potential PET-MAD, 64 runs (170 atoms): 2,067 to 5,485 s each on 4 vCPUs (AMD EPYC, Intel Xeon).", "r²SCAN relaxation in our DFT code, 127 runs (170 atoms): 118 to 1,572 s each on 16 vCPUs (AMD EPYC, Intel Xeon).", "HSE06 single point in our DFT code, 4 runs (170 atoms): 917 to 1,765 s each on 16 vCPUs (AMD EPYC, Intel Xeon)."]}